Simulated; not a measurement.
{"formula": "KMnAs2O7", "space_group": "P-1", "property": "Bader charges", "method": {"name": "r²SCAN+U (U = 1.7 eV on Mn), with Bader's analysis of the density", "program": "our DFT code", "known_error": "In our tests on over 100 crystals, our DFT code's and VASP's mean charges of an element differed by 0.01 e in the median, and by about 0.3 e at most, in perchlorates, where our DFT code's match a calculation with all the electrons."}, "notes": ["A Bader charge is not an oxidation state: in a salt it's usually smaller, and in an alloy it also counts how the atoms share the space.", "Our own script averages the atoms' charges, and gives any maximum of the density on a bond between two like atoms of a non-metal or metalloid to those atoms.", "The remaining notes are on the crystal's structure and ground state.", "In our tests on oxides, the gap in r²SCAN with a U missed measured ones by 0.5 eV on average, and was about as often too wide as too narrow.", "r²SCAN+U can choose the wrong magnetic order, or give one to a crystal that really has none."], "values": {"mean_charges_e": {"K": 0.9, "Mn": 1.95, "As": 2.81, "O": -1.21}, "mean_basin_volumes_Å3": {"K": 20.7, "Mn": 7.9, "As": 7.9, "O": 16.0}}, "structure": {"cell": {"a": 6.228, "b": 6.315, "c": 8.572, "alpha": 96.5, "beta": 102.39, "gamma": 103.5}, "sites": [["K", "1a", 0, 0, 0], ["K", "1b", 0, 0, 0.5], ["Mn", "2i", 0.3819, 0.693, 0.2251], ["As", "2i", 0.166, 0.4714, 0.8051], ["As", "2i", 0.4819, 0.2441, 0.3333], ["O", "2i", 0.0972, 0.6952, 0.2811], ["O", "2i", 0.2024, 0.6533, 0.9679], ["O", "2i", 0.2296, 0.6193, 0.6483], ["O", "2i", 0.3208, 0.3799, 0.2192], ["O", "2i", 0.3229, 0.2859, 0.8189], ["O", "2i", 0.429, 1.0016, 0.2116], ["O", "2i", 0.4355, 0.2332, 0.5149]], "relaxed_in": "r²SCAN+U (U = 1.7 eV on Mn)", "starting_structure": "a guess, made by putting other elements into another crystal's structure, and relaxing or resizing it with learned potentials"}, "ground_state": {"method": "r²SCAN+U", "program": "our DFT code", "energy_above_hull_meV_per_atom": 0, "magnetic_order": "antiferromagnetic"}, "run_times": {"this_property": ["Our DFT code, r²SCAN+U single point with Bader charges (22 atoms, 120 k-points, spin-polarised): 1.9 min on 16 vCPUs (Intel Xeon)."]}}